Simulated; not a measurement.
{"material": "Al0.75Sc0.25N with Si on 2.08% of the cation sites and C on 2.08% of the anion sites, stress-free", "wanted": "its permittivity, stiffness and piezoelectric constants", "series": ["Wurtzites with 1 Si on cation sites and 1 C on anion sites, in a cell of 48 formula units, stress-free: the host changes", "Al0.75Sc0.25N with 1 X on cation sites and 1 C on anion sites, in a cell of 48 formula units, stress-free: the element X changes", "Al0.75Sc0.25N with n Si on cation sites and n C on anion sites, in a cell of 48 formula units, stress-free: the number n changes"], "method": "Plane-wave PAW DFT in our DFT code, at 0 K, in a neutral periodic cell of 48 formula units, Al35Sc12SiCN47, with a smooth cutoff centred at 570 eV (510 in HSE06). Structures were searched with the learned potential PET-MAD, and relaxed on the forces of r²SCAN+rVV10. The cations are in one fixed quasi-random arrangement. Vacancies and guest anions are on the lowest sites that a search of the stress-free phase found. The cell's a and c are relaxed, and it keeps its hexagonal shape. Values in r²SCAN, PBEsol, LDA and HSE06 are each relaxed again in that functional, on its own lattice. Gaps are between the last filled and the first empty level on four k-points that include Γ, after a search for lower electronic states. Optical permittivities and Born charges are by perturbation theory, on k-points that our DFT code refines. The ions' harmonic response, the stiffness and the Berry phases are by finite differences on the k-point (¼, ¼, ¼), and in HSE06 on those four points.", "definitions": "Permittivities are relative and at fixed strain, stiffnesses are at fixed field, and piezoelectric constants are the proper ones. All are those of one domain, with no part from moving walls, hopping defects or a change of phase. Axis 3 is c, from a cation to the anion that it bonds along c, and the tensors are averaged about it. d33f = e33/C33 and e31f = e31 − e33·C13/C33 are a clamped film's, kt² = e33²/(e33² + ε₀·ε33·C33), and the sound speed is the longitudinal one at open circuit. The effective polar frequency is that at which one vibration with all the Born charges' strength would give the ions' part of the permittivity. The shifts are means along axis 3, for a field or a strain along it, and linearity is tested only there. Coordinations are Hoppe's effective ones.", "known_errors": ["Mean errors of r²SCAN+rVV10 against measurements at room temperature, with marks that were set beforehand: undoped wurtzites' stiffness, 5% on 15 values (mark 10%); undoped wurtzites' piezoelectric constants, 17% on 6 values (mark 20%); undoped wurtzites' static permittivity, 8% on 5 values (mark 15%); AlScN's stiffness, 5% on 14 values (mark 10%) and 8% on 6 changes with doping (mark 50%); AlScN's piezoelectric constants e, 10% on 11 values (mark 20%) and 22% on 2 changes with doping (mark 50%); AlScN's piezoelectric constants d, 13% on 7 values (mark 30%); d33 in wurtzite alloys other than AlScN, 57% on 4 values (mark 30%), which misses; their gain in d33, 37% on 6 changes with doping (mark 50%); AlN alloys' coupling, 36% on 7 values (mark 30%) and 65% on 2 changes with doping (mark 50%), which misses; AlN alloys' sound speed, 6% on 5 values (mark 7%) and 20% on 3 changes with doping (mark 50%); AlN alloys' static permittivity, 19% on 8 values (mark 20%); wurtzites' optical permittivity, 12% on 11 values (mark 10%) and 37% on 5 changes with doping (mark 50%), which misses.", "For AlN and its alloys alone, the sizes were off by these amounts: static permittivity −35 to +15% (9 values); constants e −13 to +24% (14 values); constants d −22 to +28% (9 values); coupling −4 to +94% (7 values); stiffness −16 to +14% (19 values); optical permittivity −6 to −3% (3 values).", "Most alloys' measured values are films' or resonators', and laboratories differ by up to about half, so that error may not all be the method's. Strained films, GaN's piezoelectric constants and hosts other than AlN, GaN and ZnO weren't checked against measurements.", "Against denser k-meshes, in three alloys, the semilocal permittivities, stiffnesses and e33 moved by 0.2% at most, and the shears' e by under 2%.", "In 8 polar cells VASP, along our DFT code's patterns of shifts, differed on average by 12.6% in the ions' part of ε33, 1.2% in e33 and 0.3% in C33.", "In 12 nitride alloys, the standard deviation between two or three quasi-random arrangements was 0 to 8% in e33, 1 to 12% in d33f and 0 to 5% in ε33."], "phases": {"wurtzite": {"static_permittivity_33": {"r²SCAN+rVV10": 12.24, "r²SCAN": 12.24, "PBEsol": 13.09, "LDA": 12.88, "HSE06": 12.13}, "static_permittivity_11": {"r²SCAN+rVV10": 9.15, "r²SCAN": 9.19, "PBEsol": 9.7, "LDA": 9.51, "HSE06": 8.99}, "optical_permittivity_33": {"r²SCAN+rVV10": 5.09, "r²SCAN": 5.07, "PBEsol": 5.57, "LDA": 5.5, "HSE06": 4.87}, "optical_permittivity_11": {"r²SCAN+rVV10": 4.84, "r²SCAN": 4.83, "PBEsol": 5.26, "LDA": 5.21, "HSE06": 4.65}, "e33_C_per_m2": {"r²SCAN+rVV10": 2.32, "r²SCAN": 2.23, "PBEsol": 2.44, "LDA": 2.57, "HSE06": 2.34}, "e31_C_per_m2": {"r²SCAN+rVV10": -0.74, "r²SCAN": -0.71, "PBEsol": -0.76, "LDA": -0.8, "HSE06": -0.73}, "e15_C_per_m2": {"r²SCAN+rVV10": -0.26, "r²SCAN": -0.25, "PBEsol": -0.27, "LDA": -0.29, "HSE06": -0.26}, "d33_pm_per_V": {"r²SCAN+rVV10": 15.4, "r²SCAN": 14.4, "PBEsol": 19.1, "LDA": 20.1, "HSE06": 15.7}, "d31_pm_per_V": {"r²SCAN+rVV10": -5.6, "r²SCAN": -5.3, "PBEsol": -6.9, "LDA": -7.3, "HSE06": -5.7}, "d15_pm_per_V": {"r²SCAN+rVV10": -2.4, "r²SCAN": -2.3, "PBEsol": -2.8, "LDA": -2.8, "HSE06": -2.3}, "d33f_pm_per_V": {"r²SCAN+rVV10": 9.45, "r²SCAN": 9.02, "PBEsol": 11.04, "LDA": 11.35, "HSE06": 9.61}, "e31f_C_per_m2": {"r²SCAN+rVV10": -1.96, "r²SCAN": -1.85, "PBEsol": -2.17, "LDA": -2.34, "HSE06": -1.97}, "thickness_coupling_kt2_percent": {"r²SCAN+rVV10": 16.8, "r²SCAN": 15.7, "PBEsol": 18.9, "LDA": 20.4, "HSE06": 17.3}, "C33_GPa": {"r²SCAN+rVV10": 245, "r²SCAN": 248, "PBEsol": 221, "LDA": 226, "HSE06": 243}, "C11_GPa": {"r²SCAN+rVV10": 333, "r²SCAN": 332, "PBEsol": 313, "LDA": 328, "HSE06": 335}, "C12_GPa": {"r²SCAN+rVV10": 151, "r²SCAN": 147, "PBEsol": 147, "LDA": 157, "HSE06": 150}, "C13_GPa": {"r²SCAN+rVV10": 129, "r²SCAN": 126, "PBEsol": 128, "LDA": 136, "HSE06": 130}, "C44_GPa": {"r²SCAN+rVV10": 107, "r²SCAN": 107, "PBEsol": 99, "LDA": 104, "HSE06": 109}, "sound_speed_along_c_km_per_s": {"r²SCAN+rVV10": 9.36, "r²SCAN": 9.36, "PBEsol": 9.0, "LDA": 9.09, "HSE06": 9.35}, "gap_eV": {"r²SCAN+rVV10": 3.34, "r²SCAN": 3.36, "PBEsol": 2.93, "LDA": 2.89, "HSE06": 4.18}, "lattice_constants_A": {"r²SCAN+rVV10": [3.221, 4.994], "r²SCAN": [3.224, 5.008], "PBEsol": [3.227, 4.986], "LDA": [3.203, 4.938], "HSE06": [3.222, 4.992]}, "what_explains_them_in_r²SCAN+rVV10": {"c_over_a": 1.551, "mean_u": 0.3912, "least_and_most_buckling_of_a_column_A": [0.34, 0.65], "volume_per_cation_site_A3": 22.43, "density_g_per_cm3": 3.365, "by_element": {"Al": {"coordination": 4.0, "bond_A": 1.904, "bader_charge_e": 2.49, "born_charge_11_33_e": [2.61, 2.74], "shift_against_N_pm_per_MV_per_cm": 0.25, "shift_against_N_pm_per_percent_of_strain": 0.97}, "Sc": {"coordination": 4.0, "bond_A": 2.074, "bader_charge_e": 1.89, "born_charge_11_33_e": [3.01, 3.27], "shift_against_N_pm_per_MV_per_cm": 0.45, "shift_against_N_pm_per_percent_of_strain": 2.4}, "Si": {"coordination": 4.0, "bond_A": 1.808, "bader_charge_e": 3.06, "born_charge_11_33_e": [2.97, 3.21], "shift_against_N_pm_per_MV_per_cm": 0.18, "shift_against_N_pm_per_percent_of_strain": 0.44}, "N": {"coordination": 3.8, "bond_A": 1.929, "bader_charge_e": -2.34, "born_charge_11_33_e": [-2.72, -2.88]}, "C": {"coordination": 3.8, "bond_A": 1.916, "bader_charge_e": -3.02, "born_charge_11_33_e": [-2.54, -3.02], "shift_against_N_pm_per_MV_per_cm": 0.0, "shift_against_N_pm_per_percent_of_strain": -0.83}}, "largest_shear_stress_that_the_held_shape_leaves_GPa": 0.9, "vacancies'_and_guest_anions'_sites": [{"what": "C", "bonded_sites": ["Al", "Al", "Al", "Si"], "nearest_dopant_A": 1.9}], "effective_polar_frequency_11_33_per_cm": [627, 516], "ions'_part_of_the_permittivity_33": {"linear": 7.16, "between fields of ±1 MV/cm": 7.14}, "with_the_ions_clamped": {"e33_C_per_m2": -0.5, "C33_GPa": 390}, "ions'_part_of_e33_C_per_m2": {"linear": 2.82, "between strains of ±0.5%": 2.82}}}}, "changes": {"from": "AlN with Sc on 25% of the cation sites, stress-free", "the wurtzite phase's static permittivity along c": {"r²SCAN+rVV10": 0.27, "r²SCAN": 0.26, "PBEsol": 0.29, "LDA": 0.3, "HSE06": 0.27, "methods_agree_on_the_sign": "yes"}, "the wurtzite phase's e33, in C/m²": {"r²SCAN+rVV10": 0.07, "r²SCAN": 0.06, "PBEsol": 0.08, "LDA": 0.08, "HSE06": 0.07, "methods_agree_on_the_sign": "yes"}, "the wurtzite phase's d33 with its plane clamped, in pm/V": {"r²SCAN+rVV10": 0.39, "r²SCAN": 0.36, "PBEsol": 0.49, "LDA": 0.51, "HSE06": 0.41, "methods_agree_on_the_sign": "yes"}, "the wurtzite phase's thickness coupling kt², in %": {"r²SCAN+rVV10": 0.7, "r²SCAN": 0.7, "PBEsol": 0.9, "LDA": 0.9, "HSE06": 0.7, "methods_agree_on_the_sign": "yes"}, "the wurtzite phase's C33, in GPa": {"r²SCAN+rVV10": -3, "r²SCAN": -3, "PBEsol": -3, "LDA": -4, "HSE06": -3, "methods_agree_on_the_sign": "yes"}}, "r²SCAN+rVV10_structure_of_the_wurtzite_phase": {"cell_A": [[9.662, 0.0, 0.0], [0.0, 11.157, 0.0], [0.0, 0.0, 9.989]], "fractional_positions": {"Al": "0.9986 0.0045 0.0009; 0.1600 0.2521 0.0023; 0.9980 0.1636 0.2524; 0.1616 0.4147 0.2488; 0.9933 0.0009 0.5029; 0.1528 0.2520 0.5011; 0.9940 0.1684 0.7522; 0.1566 0.4154 0.7533; 0.9998 0.5015 0.9961; 0.1556 0.9192 0.2579; 0.9939 0.4965 0.5033; 0.1567 0.7533 0.5054; 0.9907 0.6638 0.7432; 0.1586 0.9200 0.7479; 0.3286 0.1730 0.2617; 0.5038 0.4093 0.2595; 0.5086 0.2482 0.4994; 0.3330 0.4961 0.0073; 0.5032 0.7480 0.9983; 0.5077 0.9203 0.2582; 0.5108 0.7513 0.5058; 0.5052 0.9131 0.7469; 0.8363 0.2486 0.0008; 0.6702 0.1606 0.2581; 0.6744 0.9980 0.5052; 0.8332 0.2484 0.5042; 0.6753 0.1646 0.7478; 0.8374 0.4159 0.7538; 0.6668 0.5016 0.9987; 0.8394 0.7478 0.9973; 0.8397 0.9181 0.2545; 0.6767 0.5019 0.5056; 0.8339 0.7506 0.5021; 0.6771 0.6705 0.7541; 0.8399 0.9148 0.7494", "Sc": "0.1547 0.7503 0.9878; 0.3310 0.0002 0.0047; 0.5029 0.2540 0.0021; 0.3334 0.9952 0.4850; 0.3274 0.1657 0.7362; 0.5045 0.4183 0.7389; 0.3310 0.6723 0.2448; 0.3244 0.4972 0.4858; 0.3332 0.6687 0.7418; 0.6735 0.9955 0.9923; 0.8380 0.4150 0.2445; 0.6711 0.6693 0.2437", "Si": "0.0034 0.6717 0.2560", "N": "0.9995 0.0028 0.1925; 0.1606 0.2495 0.1944; 0.9949 0.1634 0.4427; 0.1438 0.4077 0.4348; 0.9971 0.0054 0.6926; 0.1456 0.2566 0.6900; 0.9982 0.1686 0.9437; 0.1644 0.4172 0.9471; 0.0147 0.5210 0.1858; 0.1472 0.7578 0.1982; 0.1470 0.9139 0.4449; 0.9975 0.4985 0.6955; 0.1488 0.7564 0.7005; 0.9836 0.6557 0.9310; 0.1546 0.9271 0.9366; 0.3310 0.0019 0.2246; 0.5015 0.2436 0.2130; 0.3291 0.1833 0.4548; 0.5168 0.4132 0.4521; 0.3331 0.9831 0.6959; 0.5152 0.2405 0.6891; 0.3216 0.1752 0.9450; 0.4999 0.4298 0.9460; 0.3346 0.4846 0.2058; 0.5014 0.7665 0.1862; 0.3351 0.6851 0.4593; 0.5206 0.9108 0.4458; 0.3159 0.4917 0.6904; 0.5190 0.7518 0.6944; 0.3404 0.6597 0.9596; 0.4990 0.9051 0.9347; 0.6715 0.9979 0.2021; 0.8328 0.2361 0.1909; 0.6713 0.1619 0.4482; 0.8315 0.4114 0.4514; 0.6730 0.9983 0.6993; 0.8338 0.2515 0.6948; 0.6795 0.1717 0.9357; 0.8346 0.4149 0.9512; 0.6553 0.4925 0.1879; 0.8577 0.7536 0.1892; 0.6685 0.6648 0.4500; 0.8339 0.9163 0.4450; 0.6856 0.5094 0.6963; 0.8339 0.7536 0.6927; 0.6715 0.6681 0.9507; 0.8510 0.9079 0.9391", "C": "0.9976 0.6623 0.4377"}}, "run_times": ["one phase's search with PET-MAD, and its r²SCAN+rVV10 relaxations in our DFT code, 2 runs (96 atoms): 922 to 1,231 s each on 8 vCPUs (Intel Xeon).", "r²SCAN+rVV10 relaxations and responses to fields and strains, for 1 phase, in our DFT code (96 atoms): 884 s on 16 vCPUs (AMD EPYC).", "the phases relaxed again in r²SCAN, in our DFT code, with steps from PET-MAD (96 atoms): 165 s on 8 vCPUs (Intel Xeon).", "r²SCAN relaxations and responses to fields and strains, for 1 phase, in our DFT code (96 atoms): 1,293 s on 16 vCPUs (Intel Xeon).", "the phases relaxed again in PBEsol, in our DFT code, with steps from PET-MAD (96 atoms): 64 s on 8 vCPUs (AMD EPYC).", "PBEsol relaxations and responses to fields and strains, for 1 phase, in our DFT code (96 atoms): 1,040 s on 16 vCPUs (Intel Xeon).", "the phases relaxed again in LDA, in our DFT code, with steps from PET-MAD (96 atoms): 60 s on 8 vCPUs (AMD EPYC).", "LDA relaxations and responses to fields and strains, for 1 phase, in our DFT code (96 atoms): 245 s on 16 vCPUs (AMD EPYC).", "HSE06 relaxations and responses to fields and strains, for 1 phase, in our DFT code (96 atoms): 6,439 s on 16 vCPUs (Intel Xeon)."]}